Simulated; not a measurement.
{"series": "Ions by the loss of X from Al(CF3)X, in the gas", "what_changes": "the ligand X", "about": "These values are gathered from the members' own records, and the series may have further members that aren't given here. A pair of members is compared in the methods that have both. The methods disagree on it if two put it in opposite orders, each by more than any stated margin, and it's otherwise too close to tell if one is within that margin. Signs are counted likewise. A percentage is null where the mean size is within the margin. Agreement between methods doesn't show that they're right.", "quantities": [{"quantity": "the threshold at 0 K of dissociative attachment, with the electron on what is lost, in eV", "methods_and_checks": ["A threshold is the least energy that an electron has to bring for the parts at rest, with no barrier or resonance calculated, and a negative one means that the step gives out energy. Single points in PySCF, in a triple-zeta basis with diffuse functions (quadruple zeta for CCSD(T)), on ωB97X-D3(BJ) structures, with a shared spin–orbit shift and, unless the value is vertical, zero-point energy. A member may never have been made. Each ion has the lowest form that any start reached. Other isomers weren't searched for, and may lie lower. Thresholds of attachment aren't checked against measurements."], "members": [{"member": "e⁻ + AlH(CF3) → Al(CF3) + H⁻ (X = H)", "ωB97M-V": 0.95, "PBE0-D3(BJ)": 1.34, "r²SCAN-D4": 1.45, "B2GP-PLYP-D3(BJ)": 1.33, "CCSD(T)": 1.1}, {"member": "e⁻ + AlMe(CF3) → Al(CF3) + CH3⁻ (X = Me)", "ωB97M-V": 1.66, "PBE0-D3(BJ)": 2.03, "r²SCAN-D4": 2.13, "B2GP-PLYP-D3(BJ)": 1.86, "CCSD(T)": 1.72}, {"member": "e⁻ + Al(CF3)2 → Al(CF3) + CF3⁻ (X = CF3, trifluoromethyl)", "ωB97M-V": -0.31, "PBE0-D3(BJ)": 0.14, "r²SCAN-D4": 0.25, "B2GP-PLYP-D3(BJ)": -0.08, "CCSD(T)": -0.21}, {"member": "e⁻ + Al(CF3)Cl → Al(CF3) + Cl⁻ (X = Cl)", "ωB97M-V": -0.31, "PBE0-D3(BJ)": 0.02, "r²SCAN-D4": 0.2, "B2GP-PLYP-D3(BJ)": -0.11, "CCSD(T)": -0.19}], "agreement": {"margin": 0.05, "all methods": {"on_each_member's_sign": {"agree": 2, "disagree": 2}, "on_each_pair's_order": {"agree": 5, "disagree": 0, "too_close_to_tell": 1}}, "PBE0-D3(BJ) against ωB97M-V": {"on_each_member's_sign": {"agree": 2, "disagree": 1, "too_close_to_tell": 1}, "on_each_pair's_order": {"agree": 5, "disagree": 0, "too_close_to_tell": 1}, "mean_difference": 0.385, "mean_absolute_difference_as_percent_of_the_mean_size": 47.7, "mean_absolute_difference_in_changes_between_members_as_percent_of_their_mean_size": 5.3}, "r²SCAN-D4 against ωB97M-V": {"on_each_member's_sign": {"agree": 2, "disagree": 2}, "on_each_pair's_order": {"agree": 5, "disagree": 0, "too_close_to_tell": 1}, "mean_difference": 0.51, "mean_absolute_difference_as_percent_of_the_mean_size": 63.2, "mean_absolute_difference_in_changes_between_members_as_percent_of_their_mean_size": 3.9}, "B2GP-PLYP-D3(BJ) against ωB97M-V": {"on_each_member's_sign": {"agree": 4, "disagree": 0}, "on_each_pair's_order": {"agree": 5, "disagree": 0, "too_close_to_tell": 1}, "mean_difference": 0.253, "mean_absolute_difference_as_percent_of_the_mean_size": 31.3, "mean_absolute_difference_in_changes_between_members_as_percent_of_their_mean_size": 7.9}, "CCSD(T) against ωB97M-V": {"on_each_member's_sign": {"agree": 4, "disagree": 0}, "on_each_pair's_order": {"agree": 5, "disagree": 0, "too_close_to_tell": 1}, "mean_difference": 0.108, "mean_absolute_difference_as_percent_of_the_mean_size": 13.3, "mean_absolute_difference_in_changes_between_members_as_percent_of_their_mean_size": 4.0}}}, {"quantity": "the threshold at 0 K of dissociative ionisation, in eV", "methods_and_checks": ["A threshold is the least energy that an electron has to bring for the parts at rest, with no barrier or resonance calculated, and a negative one means that the step gives out energy. Single points in PySCF, in a triple-zeta basis with diffuse functions (quadruple zeta for CCSD(T)), on ωB97X-D3(BJ) structures, with a shared spin–orbit shift and, unless the value is vertical, zero-point energy. A member may never have been made. Each ion has the lowest form that any start reached. Other isomers weren't searched for, and may lie lower. The check that follows covers only the members that are marked as within it. On 16 measured thresholds of dissociative ionisation (of halomethanes, three hydrides and three carbonyls), ωB97M-V is off by a mean of 0.25 eV (2.1%), which passes the limit of 3% that was set beforehand, as do its trends."], "members": [{"member": "e⁻ + AlH(CF3) → Al(CF3)⁺ + H + 2 e⁻ (X = H)", "ωB97M-V": 10.33, "PBE0-D3(BJ)": 10.4, "r²SCAN-D4": 10.53, "B2GP-PLYP-D3(BJ)": 10.47, "CCSD(T)": 10.63}, {"member": "e⁻ + AlMe(CF3) → Al(CF3)⁺ + CH3 + 2 e⁻ (X = Me)", "ωB97M-V": 10.33, "PBE0-D3(BJ)": 10.43, "r²SCAN-D4": 10.4, "B2GP-PLYP-D3(BJ)": 10.44, "CCSD(T)": 10.58}, {"member": "e⁻ + Al(CF3)2 → Al(CF3)⁺ + CF3 + 2 e⁻ (X = CF3, trifluoromethyl)", "ωB97M-V": 10.15, "PBE0-D3(BJ)": 10.12, "r²SCAN-D4": 10.16, "B2GP-PLYP-D3(BJ)": 10.21, "CCSD(T)": 10.37}, {"member": "e⁻ + Al(CF3)Cl → Al(CF3)⁺ + Cl + 2 e⁻ (X = Cl)", "ωB97M-V": 11.89, "PBE0-D3(BJ)": 12.02, "r²SCAN-D4": 12.18, "B2GP-PLYP-D3(BJ)": 12.03, "CCSD(T)": 12.14}], "agreement": {"margin": 0.05, "all methods": {"on_each_member's_sign": {"agree": 4, "disagree": 0}, "on_each_pair's_order": {"agree": 5, "disagree": 0, "too_close_to_tell": 1}}, "PBE0-D3(BJ) against ωB97M-V": {"on_each_member's_sign": {"agree": 4, "disagree": 0}, "on_each_pair's_order": {"agree": 5, "disagree": 0, "too_close_to_tell": 1}, "mean_difference": 0.0675, "mean_absolute_difference_as_percent_of_the_mean_size": 0.8, "mean_absolute_difference_in_changes_between_members_as_percent_of_their_mean_size": 9.8}, "r²SCAN-D4 against ωB97M-V": {"on_each_member's_sign": {"agree": 4, "disagree": 0}, "on_each_pair's_order": {"agree": 5, "disagree": 0, "too_close_to_tell": 1}, "mean_difference": 0.142, "mean_absolute_difference_as_percent_of_the_mean_size": 1.3, "mean_absolute_difference_in_changes_between_members_as_percent_of_their_mean_size": 18.6}, "B2GP-PLYP-D3(BJ) against ωB97M-V": {"on_each_member's_sign": {"agree": 4, "disagree": 0}, "on_each_pair's_order": {"agree": 5, "disagree": 0, "too_close_to_tell": 1}, "mean_difference": 0.112, "mean_absolute_difference_as_percent_of_the_mean_size": 1.1, "mean_absolute_difference_in_changes_between_members_as_percent_of_their_mean_size": 5.2}, "CCSD(T) against ωB97M-V": {"on_each_member's_sign": {"agree": 4, "disagree": 0}, "on_each_pair's_order": {"agree": 5, "disagree": 0, "too_close_to_tell": 1}, "mean_difference": 0.255, "mean_absolute_difference_as_percent_of_the_mean_size": 2.4, "mean_absolute_difference_in_changes_between_members_as_percent_of_their_mean_size": 4.6}}}, {"quantity": "the threshold at 0 K of dissociative attachment, with the electron on what remains, in eV", "methods_and_checks": ["A threshold is the least energy that an electron has to bring for the parts at rest, with no barrier or resonance calculated, and a negative one means that the step gives out energy. Single points in PySCF, in a triple-zeta basis with diffuse functions (quadruple zeta for CCSD(T)), on ωB97X-D3(BJ) structures, with a shared spin–orbit shift and, unless the value is vertical, zero-point energy. A member may never have been made. Each ion has the lowest form that any start reached. Other isomers weren't searched for, and may lie lower. Thresholds of attachment aren't checked against measurements."], "members": [{"member": "e⁻ + AlH(CF3) → Al(CF3)⁻ + H (X = H)", "ωB97M-V": 1.2, "PBE0-D3(BJ)": 1.15, "r²SCAN-D4": 1.25, "B2GP-PLYP-D3(BJ)": 1.22, "CCSD(T)": 1.15}, {"member": "e⁻ + AlMe(CF3) → Al(CF3)⁻ + CH3 (X = Me)", "ωB97M-V": 1.2, "PBE0-D3(BJ)": 1.18, "r²SCAN-D4": 1.12, "B2GP-PLYP-D3(BJ)": 1.2, "CCSD(T)": 1.1}, {"member": "e⁻ + Al(CF3)2 → Al(CF3)⁻ + CF3 (X = CF3, trifluoromethyl)", "ωB97M-V": 1.02, "PBE0-D3(BJ)": 0.87, "r²SCAN-D4": 0.88, "B2GP-PLYP-D3(BJ)": 0.96, "CCSD(T)": 0.88}, {"member": "e⁻ + Al(CF3)Cl → Al(CF3)⁻ + Cl (X = Cl)", "ωB97M-V": 2.76, "PBE0-D3(BJ)": 2.77, "r²SCAN-D4": 2.89, "B2GP-PLYP-D3(BJ)": 2.79, "CCSD(T)": 2.65}], "agreement": {"margin": 0.05, "all methods": {"on_each_member's_sign": {"agree": 4, "disagree": 0}, "on_each_pair's_order": {"agree": 5, "disagree": 0, "too_close_to_tell": 1}}, "PBE0-D3(BJ) against ωB97M-V": {"on_each_member's_sign": {"agree": 4, "disagree": 0}, "on_each_pair's_order": {"agree": 5, "disagree": 0, "too_close_to_tell": 1}, "mean_difference": -0.0525, "mean_absolute_difference_as_percent_of_the_mean_size": 3.7, "mean_absolute_difference_in_changes_between_members_as_percent_of_their_mean_size": 9.8}, "r²SCAN-D4 against ωB97M-V": {"on_each_member's_sign": {"agree": 4, "disagree": 0}, "on_each_pair's_order": {"agree": 5, "disagree": 0, "too_close_to_tell": 1}, "mean_difference": -0.01, "mean_absolute_difference_as_percent_of_the_mean_size": 6.5, "mean_absolute_difference_in_changes_between_members_as_percent_of_their_mean_size": 18.0}, "B2GP-PLYP-D3(BJ) against ωB97M-V": {"on_each_member's_sign": {"agree": 4, "disagree": 0}, "on_each_pair's_order": {"agree": 5, "disagree": 0, "too_close_to_tell": 1}, "mean_difference": -0.0025, "mean_absolute_difference_as_percent_of_the_mean_size": 1.8, "mean_absolute_difference_in_changes_between_members_as_percent_of_their_mean_size": 5.6}, "CCSD(T) against ωB97M-V": {"on_each_member's_sign": {"agree": 4, "disagree": 0}, "on_each_pair's_order": {"agree": 5, "disagree": 0, "too_close_to_tell": 1}, "mean_difference": -0.1, "mean_absolute_difference_as_percent_of_the_mean_size": 6.5, "mean_absolute_difference_in_changes_between_members_as_percent_of_their_mean_size": 5.4}}}]}